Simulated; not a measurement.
{"formula": "Ni2HfGa", "space_group": "P6_3/mmc", "property": "plasma frequency and Fermi velocity", "method": {"name": "r²SCAN", "program": "The DFT code and BoltzTraP2 26.3.1", "known_error": "In our tests on 28 metals, its plasma frequencies missed the measured ones by 13% in the median and were mostly too high, most of all in the magnets Fe and FeSn, at 1.7 and 2.6 times the measured."}, "notes": ["BoltzTraP2 interpolated the bands from 2304 irreducible k-points. The sums over the Fermi surface are at 300 K, without spin–orbit coupling. The plasma frequency is Drude's, unscreened. All electrons are taken to have one mean free path λ, which isn't calculated. Correlations that make electrons heavier are left out."], "structure": {"cell": {"a": 4.038, "c": 7.996}, "sites": [["Ni", "4f", "1/3", "2/3", 0.5853], ["Hf", "2c", "1/3", "2/3", 0.25], ["Ga", "2a", 0, 0, 0]], "relaxed_in": "r²SCAN", "starting_structure": "a calculated one from the Alexandria database"}, "values": {"plasma_frequency_eV": 4.54, "rms_fermi_velocity_1e5_m_per_s": 4.41, "resistivity_times_mean_free_path_1e-16_ohm_m2": 11.4, "lowest_plasma_frequency_eV": 3.35, "highest_plasma_frequency_eV": 5.03, "resistivity_times_mean_free_path_along_best_axis_1e-16_ohm_m2": 9.62, "resistivity_times_mean_free_path_along_worst_axis_1e-16_ohm_m2": 18.3}, "ground_state": {"method": "r²SCAN", "program": "dft", "energy_above_hull_meV_per_atom": 0, "magnetic_order": "none"}, "notes_on_the_results": {"notes": ["The plasma frequency is 5.03 eV in the ab plane and 3.35 along c, with a root mean square of 4.54. On their own k-mesh, these sums have 0.57 states per eV and atom at the Fermi level.", "The resistivity times λ is 9.62 × 10⁻¹⁶ Ω m² in the ab plane and 18.3 along c, with a harmonic mean of 11.4."]}, "run_times": {"this_property": ["r²SCAN single point with band energies, 2 runs (8 atoms, 500 k-points): 16 s (bands at 76 k-points) and 20 s (bands at 150 k-points) on 4 vCPUs (AMD EPYC).", "r²SCAN single point with band energies, 8 runs (8 atoms, 500 k-points): from 11 s (bands at 392 k-points) to 18 s (bands at 1,152 k-points) on 16 vCPUs (AMD EPYC), summing to 1.9 min.", "BoltzTraP2, band interpolation and Boltzmann transport, 5 runs (8 atoms, 5 bands): from 4 s (150 irreducible k-points) to 53 s (2,304 irreducible k-points) on 4 vCPUs (AMD EPYC), summing to 81 s.", "Together these used 39 vCPU-minutes."]}}